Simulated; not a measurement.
{"formula": "SbO2", "space_group": "C2/c", "property": "point defect", "of": {"defect": "N on O's site", "site": ["O", "8f", 0.0938, 0.0876, 0.9657]}, "method": {"name": "r²SCAN supercell at one k-point, searched from several starting structures in PBEsol, relaxed in VASP, given its energies by single points in our DFT code, corrected for its size, and set against HSE06's band edges", "program": "VASP 6.6.1 for the supercells' structures, with our DFT code for their energies, our DFT code for the band edges and the permittivity, our DFT code for the search for higher spins, and pydefect 0.10.1 for the correction", "known_error": "Twenty-four acceptors' levels were 0.26 eV from measured ones on average, and mostly too deep; formation energies were 0.5 eV off for Schottky and Frenkel pairs, nearly all in halides, and a like calculation of neutral oxygen vacancies was 0.8 eV off. All those tests but the oxygen vacancies' had VASP's energies for the supercells, and not our DFT code's. For those energies the cells weren't relaxed again in our DFT code, which would usually change the energies only slightly. A capture's relaxation and emission peak are more sensitive to that."}, "notes": ["N₂ and O₂ are taken as no richer than at 1000 K and 1 bar, and all else is at 0 K.", "The remaining notes are on the crystal's structure and ground state.", "The gap in r²SCAN is typically 20 to 30% too narrow, by our tests."], "structure": {"cell": {"a": 12.127, "b": 4.864, "c": 5.406, "beta": 104.21}, "sites": [["Sb", "4c", 0.25, 0.25, 0], ["Sb", "4e", 0, 0.2124, 0.25], ["O", "8f", 0.0938, 0.0876, 0.9657], ["O", "8f", 0.1924, 0.4483, 0.6761]], "relaxed_in": "r²SCAN", "starting_structure": "a measured one from the Crystallography Open Database"}, "values": {"host_band_gap_eV": 3.51, "stable_charges": null, "transition_levels": [{"charges": "+1/0", "above_valence_band_eV": null, "below_conduction_band_eV": null}, {"charges": "0/-1", "above_valence_band_eV": null, "below_conduction_band_eV": null}], "formation_energy_with_fermi_level_at_valence_band_top_eV": {"+1": null, "0": 3.58, "-1": 4.78}, "formation_energy_with_fermi_level_in_mid_gap_eV": 3.02, "growth_for_these_energies": {"favours_the_defect": "most", "chemical_potentials_from_elements_at_0_K_eV": {"N": -1.03, "O": -1.96}, "in_equilibrium_with": ["N₂ gas at 1000 K and 1 bar", "solid Sb₂O₃ from the Materials Project"]}, "unpaired_electrons": {"+1": null, "0": 1, "-1": 0}, "capture_of_a_carrier": {"charge_before": 0, "captures": "electron", "zero_phonon_line_eV": 2.32, "relaxation_energy_eV": null, "mean_phonon_energy_meV": null, "huang_rhys_factor": null, "classical_barrier_to_nonradiative_capture_eV": null, "emission_peak_if_radiative_eV": null, "emission_width_at_300_K_eV": null}}, "ground_state": {"method": "r²SCAN", "program": "our DFT code", "energy_above_hull_meV_per_atom": 0, "magnetic_order": "none"}, "notes_on_the_results": {"notes": ["Charges from +1 to −1 were calculated, in a supercell of 72 atoms whose images lie 10.2 Å apart. There, at one mean-value k-point, away from Γ, VASP relaxed ten defect structures with PBEsol, and then, with r²SCAN, the best at each charge that the defect held. A relaxation stops, often at its first step in the second functional, once it is predicted to gain under 4 meV more in the first or 8 meV in the second, and that gain is counted. One that runs out of steps may have up to 50 meV left. The size correction (after Kumagai and Oba) uses a static permittivity of 12 to 31 by axis. Of two sites it is on the one that is lowest at a charge of −1, by 0.19 eV in PBEsol. Its other charges were started only there, and on another site its levels may differ.", "Aligned by the mean electrostatic potential, HSE06's valence-band top lies 0.49 eV below r²SCAN's, and its conduction-band bottom 0.28 eV above r²SCAN's, whose gap is 2.73 eV with the supercell's settings. These values leave out spin–orbit coupling, which hardly changes the ground state's gap. Unless it is said below, a deep level stays put while those edges move, so its depth changes by that edge's shift.", "The formation energies and levels are from single points in our DFT code with r²SCAN, at the same k-point, on the structures that VASP relaxed: the perfect cell's and the defect's at charges of +1, 0 and −1. The elements' energies are our DFT code's too, as the chemical potentials are. The structures, the spins, the orbitals that decide which states count and the relaxation that follows a capture are VASP's. So are r²SCAN's own gap and band edges above, and the energy by which the perfect crystal traps a carrier, which therefore compares only roughly with the energies here.", "At a charge of −1, it has 3 Sb at 1.99 to 2.06 Å, where O had 3 Sb at 2.02 to 2.21 Å. At a charge of 0, with one unpaired electron and 71% of the atoms' spin on one N, it has 3 Sb at 2.06 to 2.16 Å, where O had 3 Sb at 2.02 to 2.21 Å. At a charge of +1, with two unpaired electrons and 54% of the atoms' spin on one N, it has 3 Sb at 2.11 to 2.23 Å and 1 O at 2.55 Å, where O had 3 Sb at 2.02 to 2.21 Å and 1 O at 2.54 Å.", "Where a closed shell's last filled and first empty orbitals lay close in energy and were at least partly localised, our DFT code relaxed it in r²SCAN both without spin and as a triplet. For the charge of +1, where they lay 0.25 eV apart, the triplet was then relaxed in VASP too, and there it lies 0.15 eV lower than the closed shell, and so takes its place. So the spin at +1 is unsure in r²SCAN. No state with opposed spins and no net moment was sought.", "At a charge of 0 the defect can capture an electron from the conduction-band bottom, which frees 2.32 eV. The energy that the atoms then give to phonons is too sensitive to the small forces that were left on the initial structure, so it isn't given, and nor is what follows from it. Any error in HSE06's gap passes into these energies.", "By this method, the last hole at a charge of +1 is bound hardly more deeply, if at all, than one that traps itself in the perfect crystal, which gains 0.31 eV with its self-interaction avoided. So it may belong or pass to the host, and that charge may not be stable. Each charge's spin was chosen at a k-point that splits degenerate levels, and in PBEsol unless another came close there or a triplet was run as above, so a higher one may be the true one. Only the nearest neighbours are listed, so longer bonds may be left out. HSE06 often makes so wide a gap too narrow, by a few tenths of an eV or, in the widest, by over 2 eV, so levels may lie further from one edge or both than is given, and one just inside the true gap may be missed. The edges' error also passes into the formation energies of charged states, and of those with a shallow or localised carrier.", "With two or more holes, this defect may have a lower structure than the search found, since the atoms around it can then bond or move in more ways than were tried. So the values that this is likeliest to change aren't given, and the others are for the structures that were found."]}, "run_times": {"this_property": ["Our DFT code, r²SCAN single point (12 atoms, 60 k-points): 4 s on 4 vCPUs (AMD EPYC).", "Our DFT code, HSE06 single point with band energies (12 atoms, 60 k-points, bands at 3 k-points): 2.5 min on 16 vCPUs (Intel Xeon).", "Our DFT code, r²SCAN single point with band energies (12 atoms, 120 k-points, bands at 4 k-points): 8 s on 4 vCPUs (AMD EPYC).", "Our DFT code, r²SCAN DFPT Γ-point phonons, permittivity and Born charges with their ground state (12 atoms, 100 k-points, further k-points of its own for the field's response): 26 s on 16 vCPUs (AMD EPYC).", "pydefect, finite-size charge corrections, 13 runs: 1 to 3 s each on 4 vCPUs (AMD EPYC), summing to 26 s.", "Our DFT code, r²SCAN relaxation of a supercell's atoms, to compare its spins, 2 runs (72 atoms, 1 k-point): 2.3 min (3 steps) and 8.8 min (spin-polarised, 6 steps) on 4 vCPUs (Intel Xeon).", "Our DFT code, r²SCAN single point, 4 runs (72 atoms, 1 k-point): from 21 s to 51 s (spin-polarised) on 4 vCPUs (Intel Xeon), summing to 2.4 min.", "Its runs, timed or not, include those on the perfect crystal, and any on an element, but not those behind its hull of competing phases."]}}